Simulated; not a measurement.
{"formula": "TaIrCuAl", "space_group": "F-43m", "property": "refractive index and optical absorption", "method": {"name": "r²SCAN by independent particles, moved to HSE06's gap, without excitons, local fields, phonons or spin–orbit coupling", "program": "dft", "known_error": "In our tests on 54 crystals with direct gaps over 1.2 eV, it missed the refractive index measured below the gap by 3% on average, while Abbe numbers were about a quarter too high, and absorption near the edge was often only half the measured."}, "notes": ["If p, d or f levels of Ir form a band edge, spin–orbit coupling mixes them, which can brighten a weak or forbidden transition, though not one that parity forbids.", "The onsets share the error of HSE06's gap. In our tests on nine compounds of Pd, Pt or Ir without moments, none an oxide, fluoride or chloride, HSE06 missed the measured gap by 0.3 eV on average, either way.", "Coordinates of k are in the reciprocal axes of the conventional cell.", "The remaining notes are on the crystal's structure and ground state.", "In an intermetallic compound, boride, carbide or silicide of a transition metal, the gap in r²SCAN can be too wide as well as too narrow."], "caution": "Some of these results are doubtful; see the notes after them.", "values": {"refractive_index_at_long_wavelengths": 4.6, "electronic_permittivity": 21.2, "refractive_index_at_589_nm": 5.75, "abbe_number": null, "onset_of_direct_absorption_at_1_per_μm_eV": 1.69, "onset_above_band_gap_eV": 0.95, "onset_of_direct_absorption_at_10_per_μm_eV": 1.72, "direct_absorption_at_589_nm_per_μm": 38, "efficiency_of_an_ideal_solar_cell_0.5_μm_thick_by_direct_absorption_percent": 9.1}, "structure": {"cell": {"a": 6.153}, "sites": [["Ta", "4a", 0, 0, 0], ["Ir", "4c", 0.25, 0.25, 0.25], ["Cu", "4d", 0.75, 0.75, 0.75], ["Al", "4b", 0.5, 0.5, 0.5]], "relaxed_in": "r²SCAN", "starting_structure": "a calculated one from the Open Quantum Materials Database"}, "ground_state": {"method": "r²SCAN", "program": "dft", "energy_above_hull_meV_per_atom": 45, "magnetic_order": "none"}, "notes_on_the_results": {"notes": ["Every transition is moved up by 0.52 eV, which makes the least direct gap 1.69 eV, as in HSE06. The band gap in HSE06 is 0.74 eV, and without phonons nothing is absorbed between the two.", "The transition across r²SCAN's least direct gap, at a point near k = (0.67, 0.67, 0), is weak: its Kane energy 2|p|²/m is 0.60 eV, as a mean over polarisations. The first transition at that point whose mean Kane energy is 1 eV or more lies 1.26 eV higher. But absorption is strong just above that gap, so the transition across the least direct gap doesn't describe the edge.", "Up to 9 eV, the mean ε₂, smoothed by 0.1 eV, has peaks of 47 at 2.7 eV, 22 at 5.1 eV and 11 at 7.2 eV.", "Light of 589 nm lies above the direct gap, so the index there is the real part of a complex one, which we haven't tested and which can change fast with the wavelength. The index doesn't rise from 656 nm to 486, where it is 6.06 and 6.04, so it has no Abbe number.", "Sunlight (AM1.5G) offers 58.4 mA/cm² above the band gap of 0.74 eV, of which a film 500 nm thick on a mirror, with no reflection at its front, absorbs 22.8 by direct transitions. With only the radiative loss of a perfect absorber with that gap, a film's efficiency would be 9.1%. With so indirect a gap a real film also absorbs with a phonon's help, as silicon does, and could be far more efficient.", "Spin–orbit coupling, which is left out, narrows the least direct gap by 0.18 eV, and may move the onsets by as much."]}, "run_times": {"this_property": ["HSE06 single point with band energies (4 atoms, 6×6×6 k-mesh, bands at 1 k-point): 7 s on 16 vCPUs (AMD EPYC).", "r²SCAN single point with independent-particle optics (4 atoms, 8×8×8 k-mesh, 50 bands, k·p interpolation between the k-points): 22 s on 4 vCPUs (AMD EPYC).", "r²SCAN single point with independent-particle optics (4 atoms, 8×8×8 k-mesh, 1 k-point for the optics, 17 empty bands): 8 s on 4 vCPUs (AMD EPYC).", "Together these used 3.9 vCPU-minutes."]}}